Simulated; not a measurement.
{"material": "CrB on Si(110)", "family": "metallic compounds on silicon and germanium", "design": {"semiconductor": "Si", "face": "(110)", "contact": "CrB"}, "name": "CrB on Si(110)", "semiconductor": "Si", "semiconductor_face": "(110)", "contact": "CrB", "contact_structure": "relaxed from COD 9008948", "contact_space_group": "Cmcm", "spin": "none, so any magnetic order is left out", "terminating_element": null, "segregated_element": null, "method": "Periodic cells of alternating semiconductor and contact, each with two interfaces and its own orientation of the contact, which takes the strain. The learned potential PET-MAD chose each cell's endings and arrangement. Our DFT code then relaxed all but the semiconductor's middle in r²SCAN (PAW, 480 eV). A barrier joins r²SCAN's Fermi level to the bulk's HSE06 band edges through the electrostatic potential in that middle, with spin–orbit coupling in the valence edge. It and the interface energy are means of the cell's two interfaces. The interface energy is against the bulk semiconductor and the strained contact, whose strain energy is the learned potential's, at the chemical potentials given, which are in the middle of any range that is left free, and against the pure element for any added atoms. That with no reservoir has each cell at the potentials that favour it least, of those that the two crystals allow. A relaxation has settled once its forces are under 0.12 eV/Å and the next step promises under 0.03 eV, or once they are under 0.35 eV/Å and two steps have gained under 0.03 eV.", "check_against_measurements": {"summary": "This method failed its comparison with measurements on such contacts. Against published barriers of 12 compound contacts on Si and Ge, half of them sputtered nitrides and most with one reading, it was 0.30 eV off (root mean square). The difference between two contacts was 0.36 eV off, which is worse than the 0.26 eV of predicting none, and had the right sign in only 7 of 18 pairs that differ by 0.2 eV or more. Three of the nitrides, including the worst miss, had an amorphous layer at the interface, which the calculation lacks, but it fails without them too. SiGe and interface energies are unchecked. So these values are this method's, and aren't known to be a real contact's.", "properties": {}}, "notes": ["every interface is clean and at 0 K; the search lets the outer 3 to 4 Å of each crystal mix, which for a reactive metal can take up most or all of the contact, as that may be only 11 Å thick", "the search is short and can miss the lowest arrangement, and the barriers have no image lowering or band bending", "the k-mesh is shifted to leave out the zone's centre, so states at a band's very edge aren't sampled; a negative barrier means that the Fermi level lies in the band, and its size is rough", "VASP supplied the band edges' small steps from the k-mesh to the true extrema, and the spin–orbit shift"], "electron_barrier_eV": 0.56, "hole_barrier_eV": 0.56, "hse06_band_gap_eV": 1.12, "interface_energy_J_per_m2": 1.6, "interface_energy_with_no_reservoir_J_per_m2": 1.77, "values_are": "means over the cells", "cells_without_a_result": 0, "barrier_standard_error_eV": 0.08, "barrier_standard_error_is": "from the 0.14 eV by which such a contact's cells usually scatter", "chemical_potentials_against_the_elements_eV": {"Si": 0.0, "Cr": -0.54, "B": -0.54}, "cells": [{"contact_face": "(010)", "contact_strains_percent": [4.7, -1.2], "area_angstrom2": 104.6, "formula": "B96Cr97Si125", "electron_barrier_eV": 0.44, "hole_barrier_eV": 0.68, "interface_energy_J_per_m2": 1.63, "depth_of_the_deepest_atom_whose_bonding_differs_from_the_bulks_angstrom": 4.0, "k_mesh": [4, 2, 1], "largest_force_eV_per_angstrom": 0.082, "relaxation_settled": true, "thickest_mixed_layer_angstrom": 0.3, "contact_atoms": 193, "contact_atoms_over_3.6_angstrom_from_the_semiconductors": 120, "structure_from_the_learned_potential": {"lattice_angstrom": [[-7.693, 5.44, 0.0], [-3.846, -10.879, 0.0], [2.142, -0.325, 38.601]], "species": ["Cr", "Cr", "Cr", "Cr", "Cr", "Cr", "Cr", "Cr", "Cr", "Cr", "Cr", "Cr", "B", "B", "B", "B", "B", "B", "B", "B", "B", "B", "B", "B", "B", "B", "B", "B", "B", "B", "B", "B", "B", "B", "B", "B", "Cr", "Cr", "Cr", "Cr", "Cr", "Cr", "Cr", "Cr", "Cr", "Cr", "Cr", "Cr", "Si", "Si", "Si", "Si", "Si", "Si", "Si", "Si", "Si", "Si", "Si", "Si", "Si", "Si", "Si", "Si", "Si", "Si", "Si", "Si", "Si", "Si", "Si", "Si", "Si", "Si", "Si", "Si", "Si", "Si", "Si", "Si", "Si", "Si", "Si", "Si", "Si", "Si", "Si", "Si", "Si", "Si", "Si", "Si", "Si", "Si", "Si", "Si", "Si", "Si", "Si", "Si", "Si", "Si", "Si", "Si", "Si", "Si", "Si", "Si", "Si", "Si", "Si", "Si", "Si", "Si", "Si", "Si", "Si", "Si", "Si", "Si", "Si", "Si", "Si", "Si", "Si", "Si", "Si", "Si", "Si", "Si", "Si", "Si", "Si", "Si", "Si", "Si", "Si", "Si", "Si", "Si", "Si", "Si", "Si", "Si", "Si", "Si", "Si", "Si", "Si", "Si", "Si", "Si", "Si", "Si", "Si", "Si", "Si", "Si", "Si", "Si", "Si", "Si", "Cr", "Si", "Si", "Si", "Si", "Si", "Si", "Si", "Si", "Si", "Si", "Si", "Cr", "Cr", "Cr", "Cr", "Cr", "Cr", "Cr", "Cr", "Cr", "Cr", "Cr", "Cr", "B", "B", "B", "B", "B", "B", "B", "B", "B", "B", "B", "B", "B", "B", "B", "B", "B", "B", "B", "B", "B", "B", "B", "B", "Cr", "Cr", "Cr", "Cr", "Cr", "Cr", "Cr", "Cr", "Cr", "Cr", "Cr", "Cr", "Cr", "Cr", "Cr", "Cr", "Cr", "Cr", "Cr", "Cr", "Cr", "Cr", "Cr", "Cr", "B", "B", "B", "B", "B", "B", "B", "B", "B", "B", "B", "B", "B", "B", "B", "B", "B", "B", "B", "B", "B", "B", "B", "B", "Cr", "Cr", "Cr", "Cr", "Cr", "Cr", "Cr", "Cr", "Cr", "Cr", "Cr", "Cr", "Cr", "Cr", "Cr", "Cr", "Cr", "Cr", "Cr", "Cr", "Cr", "Cr", "Cr", "Cr", "B", "B", "B", "B", "B", "B", "B", "B", "B", "B", "B", "B", "B", "B", "B", "B", "B", "B", "B", "B", "B", "B", "B", "B", "Cr", "Cr", "Cr", "Cr", "Cr", "Cr", "Cr", "Cr", "Cr", "Cr", "Cr", "Cr"], "cartesian_positions_angstrom": [[-7.084, -1.675, -13.783], [-6.131, 1.048, -13.794], [-8.056, -4.39, -13.777], [-2.281, -6.207, -13.798], [-5.17, -5.298, -13.786], [-3.244, -8.922, -13.786], [-4.212, -2.596, -13.8], [-5.168, 3.782, -13.8], [-1.322, -3.495, -13.8], [-0.358, -0.751, -13.792], [-6.144, -8.023, -13.792], [-3.252, 0.131, -13.793], [-6.129, -3.496, -13.185], [-8.047, 0.139, -13.197], [-5.161, -0.767, -13.174], [-9.021, -2.576, -13.184], [-7.096, -6.202, -13.186], [-7.097, 2.867, -13.208], [-9.979, -5.284, -13.18], [-4.216, -7.116, -13.201], [-4.223, 1.944, -13.187], [-2.289, -1.673, -13.207], [-3.239, -4.403, -13.21], [-1.33, 1.046, -13.194], [-6.623, -4.849, -12.185], [-5.638, -2.135, -12.227], [-8.531, -1.214, -12.23], [-7.575, 1.5, -12.218], [-7.592, -7.564, -12.225], [-9.496, -3.925, -12.189], [-6.618, 4.235, -12.226], [-4.694, 0.587, -12.179], [-3.724, -5.764, -12.235], [-4.697, -8.472, -12.235], [-2.757, -3.041, -12.247], [-1.81, -0.316, -12.209], [-6.61, -0.312, -11.523], [-7.585, -3.008, -11.519], [-2.782, -7.54, -11.532], [-0.858, -2.124, -11.571], [-5.681, 2.442, -11.557], [-5.636, -6.676, -11.54], [-3.727, -1.27, -11.524], [-3.73, -10.248, -11.473], [-8.562, -5.756, -11.49], [-4.616, -3.968, -11.5], [-1.814, -4.866, -11.506], [-2.775, 1.475, -11.544], [-6.377, -4.706, -10.066], [-5.629, -2.231, -10.093], [-8.41, -1.11, -10.064], [-7.571, -7.64, -10.146], [-7.806, 1.528, -10.082], [-6.758, 4.272, -10.062], [-9.663, -3.709, -9.942], [-4.902, -8.52, -10.063], [-3.827, -0.111, -9.469], [-3.736, -5.819, -10.025], [-2.654, -3.092, -10.062], [-1.556, -0.337, -10.034], [-5.563, 1.441, -9.43], [-8.306, -5.494, -9.111], [-3.831, -1.278, -7.465], [-9.724, -2.775, -7.675], [-7.667, -7.021, -7.507], [-7.645, 3.986, -7.781], [-3.774, -6.607, -7.716], [-5.808, -2.495, -7.72], [-7.866, -1.374, -7.732], [-1.995, -2.688, -7.761], [-5.558, -8.106, -7.76], [-5.78, 2.604, -7.44], [-5.785, -4.03, -5.855], [-5.809, 1.238, -5.627], [-1.936, -4.033, -5.805], [-5.672, -9.485, -5.816], [-9.633, -4.127, -5.772], [-3.786, 0.097, -5.651], [-7.665, -5.431, -5.744], [0.016, -0.06, -5.831], [-3.847, -5.36, -5.758], [-7.778, -0.02, -5.792], [-3.846, -1.36, -3.846], [-7.693, -6.8, -3.846], [-7.693, 4.08, -3.846], [-3.846, -6.8, -3.846], [-7.693, -1.36, -3.846], [-5.77, -8.159, -3.846], [-5.77, -2.72, -3.846], [-9.616, -2.72, -3.846], [-1.923, -2.72, -3.846], [-5.77, 2.72, -3.846], [-5.77, -9.519, -1.923], [-5.77, -4.08, -1.923], [-9.616, -4.08, -1.923], [-1.923, -4.08, -1.923], [-5.77, 1.36, -1.923], [-3.846, -5.44, -1.923], [-3.846, 0.0, -1.923], [-7.693, 0.0, -1.923], [0.0, 0.0, -1.923], [-7.693, -5.44, -1.923], [-3.846, -6.8, 0.0], [-3.846, -1.36, 0.0], [-7.693, -1.36, 0.0], [-7.693, 4.08, 0.0], [-7.693, -6.8, 0.0], [-1.923, -2.72, 0.0], [-5.77, -8.159, 0.0], [-5.77, 2.72, 0.0], [-9.616, -2.72, 0.0], [-5.77, -2.72, 0.0], [-1.923, -4.08, 1.923], [-5.77, -9.519, 1.923], [-5.77, 1.36, 1.923], [-9.616, -4.08, 1.923], [-5.77, -4.08, 1.923], [0.0, 0.0, 1.923], [-3.846, -5.44, 1.923], [-7.693, -5.44, 1.923], [-7.693, 0.0, 1.923], [-3.846, 0.0, 1.923], [-7.693, 4.08, 3.846], [-3.846, -6.8, 3.846], [-7.693, -6.8, 3.846], [-7.693, -1.36, 3.846], [-3.846, -1.36, 3.846], [-9.616, -2.72, 3.846], [-1.923, -2.72, 3.846], [-5.77, -2.72, 3.846], [-5.77, 2.72, 3.846], [-5.77, -8.159, 3.846], [-9.594, -4.114, 5.782], [-1.933, -4.071, 5.793], [-5.749, -4.097, 5.746], [-5.788, 1.395, 5.769], [-5.799, -9.538, 5.76], [-7.69, 0.009, 5.781], [-0.026, 0.006, 5.803], [-3.881, 0.018, 5.743], [-7.658, -5.446, 5.765], [-3.837, -5.472, 5.773], [-5.779, 2.878, 7.604], [-3.862, -6.985, 7.593], [-3.913, -1.33, 7.657], [-5.746, -2.742, 7.659], [-1.997, -2.675, 7.717], [-7.64, -6.781, 7.701], [-7.644, -1.361, 7.71], [-9.549, -2.748, 7.706], [-5.808, -8.267, 7.734], [-7.756, 4.124, 7.769], [-2.045, -4.249, 9.462], [-7.635, 0.226, 9.456], [-3.816, -5.738, 9.495], [-5.838, 1.69, 9.555], [-5.584, -4.162, 9.51], [-4.09, 0.066, 9.526], [-7.525, -5.478, 9.662], [-9.216, -3.799, 9.782], [-2.1, 1.302, 9.721], [-7.816, 5.018, 10.001], [-9.816, -5.24, 11.513], [-6.243, 3.078, 11.567], [-3.59, -6.811, 11.675], [-4.476, -9.66, 11.789], [-8.394, -2.559, 11.678], [-1.531, -1.57, 11.706], [-4.42, -0.675, 11.735], [-5.479, -3.37, 11.731], [-2.447, -4.138, 11.753], [-3.336, 2.115, 11.721], [-7.413, 0.106, 11.754], [-6.576, -6.094, 11.769], [-3.49, -2.44, 13.135], [-6.376, -1.57, 13.141], [-9.294, -0.649, 13.149], [-10.289, -3.347, 13.193], [-8.258, 2.084, 13.156], [-5.39, 1.156, 13.181], [-5.406, -7.85, 13.194], [-8.312, -7.009, 13.201], [-2.499, 0.279, 13.223], [-7.353, 4.807, 13.24], [-4.477, -5.146, 13.215], [-7.357, -4.27, 13.229], [-9.286, -5.178, 13.786], [-6.374, 2.973, 13.846], [-8.341, -2.468, 13.853], [-3.513, -6.965, 13.881], [-1.56, -1.541, 13.877], [-4.474, -9.695, 13.925], [-4.458, -0.636, 13.883], [-7.338, 0.257, 13.876], [-3.493, 2.087, 13.879], [-2.53, -4.258, 13.888], [-5.434, -3.364, 13.893], [-6.405, -6.068, 13.907], [-8.819, -3.822, 14.824], [-6.852, 1.622, 14.828], [-7.84, -1.103, 14.829], [-3.985, -8.326, 14.867], [-9.751, -6.534, 14.835], [-2.045, -2.9, 14.843], [-3.024, -5.616, 14.848], [-4.949, -1.999, 14.843], [-3.982, 0.726, 14.846], [-1.107, -0.188, 14.886], [-6.876, -7.433, 14.862], [-5.92, -4.712, 14.865], [-10.706, -4.72, 15.451], [-8.783, 0.719, 15.436], [-3.03, -1.095, 15.447], [-5.913, -0.195, 15.439], [-9.754, -1.992, 15.447], [-3.977, -3.796, 15.447], [-4.949, 2.533, 15.45], [-6.889, -2.902, 15.445], [-5.913, -9.236, 15.462], [-7.823, 3.428, 15.455], [-4.948, -6.518, 15.462], [-7.861, -5.624, 15.452], [-8.798, -3.811, 17.087], [-5.913, -4.715, 17.098], [-3.023, -5.62, 17.094], [-9.757, -6.531, 17.09], [-6.875, -7.435, 17.099], [-3.983, -8.34, 17.1], [-6.868, 1.626, 17.089], [-3.988, 0.722, 17.093], [-1.1, -0.186, 17.102], [-7.834, -1.092, 17.088], [-4.95, -1.997, 17.093], [-2.061, -2.904, 17.094], [-7.837, -5.623, 17.689], [-4.951, -6.528, 17.69], [-9.758, -1.996, 17.687], [-4.951, 2.535, 17.688], [-5.911, -9.249, 17.69], [-10.721, -4.718, 17.688], [-5.912, -0.186, 17.683], [-3.027, -1.092, 17.685], [-7.833, 3.44, 17.689], [-6.876, -2.904, 17.685], [-3.989, -3.809, 17.685], [-8.794, 0.722, 17.681], [-7.358, -4.262, 18.711], [-4.469, -5.168, 18.712], [-9.276, -0.636, 18.708], [-8.318, -6.983, 18.712], [-5.432, -7.889, 18.714], [-10.238, -3.357, 18.712], [-5.431, 1.174, 18.71], [-2.547, 0.269, 18.712], [-7.353, 4.801, 18.713], [-6.394, -1.544, 18.709], [-3.508, -2.451, 18.71], [-8.314, 2.081, 18.708], [-6.395, -6.074, 19.312], [-3.508, -6.981, 19.31], [-8.317, -2.449, 19.309], [-3.51, 2.083, 19.31], [-4.47, -9.703, 19.312], [-9.279, -5.169, 19.31], [-4.471, -0.638, 19.309], [-1.586, -1.545, 19.31], [-6.393, 2.988, 19.31], [-5.433, -3.356, 19.31], [-2.546, -4.263, 19.308], [-7.355, 0.269, 19.308], [-7.354, -4.263, 20.952], [-4.47, -5.17, 20.951], [-9.278, -0.638, 20.949], [-8.316, -6.982, 20.951], [-5.431, -7.89, 20.951], [-10.239, -3.357, 20.951], [-5.429, 1.175, 20.949], [-2.546, 0.268, 20.951], [-7.353, 4.802, 20.951], [-6.39, -1.546, 20.95], [-3.508, -2.452, 20.951], [-8.315, 2.081, 20.948], [-6.394, -6.076, 21.548], [-3.51, -6.983, 21.547], [-8.317, -2.452, 21.546], [-3.509, 2.082, 21.546], [-4.472, -9.704, 21.547], [-9.279, -5.17, 21.548], [-4.47, -0.639, 21.546], [-1.586, -1.545, 21.546], [-6.393, 2.989, 21.545], [-5.432, -3.358, 21.548], [-2.549, -4.265, 21.545], [-7.354, 0.267, 21.543], [-5.914, -4.717, 22.574], [-3.029, -5.624, 22.572], [-7.835, -1.092, 22.568], [-6.875, -7.436, 22.568], [-3.992, -8.343, 22.571], [-8.799, -3.81, 22.573], [-3.989, 0.722, 22.57], [-1.106, -0.186, 22.57], [-9.76, -6.529, 22.572], [-4.951, -1.999, 22.573], [-2.067, -2.906, 22.568], [-6.873, 1.627, 22.568], [-4.952, -6.528, 23.17], [-9.762, -1.997, 23.165], [-6.874, -2.904, 23.169], [-5.916, -9.25, 23.168], [-10.724, -4.716, 23.167], [-7.837, -5.62, 23.17], [-3.029, -1.092, 23.17], [-7.836, 3.441, 23.163], [-4.952, 2.538, 23.164], [-3.992, -3.811, 23.17], [-8.798, 0.72, 23.16], [-5.911, -0.186, 23.165]]}, "structure_relaxed_in_r2scan": {"lattice_angstrom": [[-7.693, 5.44, 0.0], [-3.846, -10.879, 0.0], [2.14, -0.26, 38.598]], "species": ["Cr", "Cr", "Cr", "Cr", "Cr", "Cr", "Cr", "Cr", "Cr", "Cr", "Cr", "Cr", "B", "B", "B", "B", "B", "B", "B", "B", "B", "B", "B", "B", "B", "B", "B", "B", "B", "B", "B", "B", "B", "B", "B", "B", "Cr", "Cr", "Cr", "Cr", "Cr", "Cr", "Cr", "Cr", "Cr", "Cr", "Cr", "Cr", "Si", "Si", "Si", "Si", "Si", "Si", "Si", "Si", "Si", "Si", "Si", "Si", "Si", "Si", "Si", "Si", "Si", "Si", "Si", "Si", "Si", "Si", "Si", "Si", "Si", "Si", "Si", "Si", "Si", "Si", "Si", "Si", "Si", "Si", "Si", "Si", "Si", "Si", "Si", "Si", "Si", "Si", "Si", "Si", "Si", "Si", "Si", "Si", "Si", "Si", "Si", "Si", "Si", "Si", "Si", "Si", "Si", "Si", "Si", "Si", "Si", "Si", "Si", "Si", "Si", "Si", "Si", "Si", "Si", "Si", "Si", "Si", "Si", "Si", "Si", "Si", "Si", "Si", "Si", "Si", "Si", "Si", "Si", "Si", "Si", "Si", "Si", "Si", "Si", "Si", "Si", "Si", "Si", "Si", "Si", "Si", "Si", "Si", "Si", "Si", "Si", "Si", "Si", "Si", "Si", "Si", "Si", "Si", "Si", "Si", "Si", "Si", "Si", "Si", "Cr", "Si", "Si", "Si", "Si", "Si", "Si", "Si", "Si", "Si", "Si", "Si", "Cr", "Cr", "Cr", "Cr", "Cr", "Cr", "Cr", "Cr", "Cr", "Cr", "Cr", "Cr", "B", "B", "B", "B", "B", "B", "B", "B", "B", "B", "B", "B", "B", "B", "B", "B", "B", "B", "B", "B", "B", "B", "B", "B", "Cr", "Cr", "Cr", "Cr", "Cr", "Cr", "Cr", "Cr", "Cr", "Cr", "Cr", "Cr", "Cr", "Cr", "Cr", "Cr", "Cr", "Cr", "Cr", "Cr", "Cr", "Cr", "Cr", "Cr", "B", "B", "B", "B", "B", "B", "B", "B", "B", "B", "B", "B", "B", "B", "B", "B", "B", "B", "B", "B", "B", "B", "B", "B", "Cr", "Cr", "Cr", "Cr", "Cr", "Cr", "Cr", "Cr", "Cr", "Cr", "Cr", "Cr", "Cr", "Cr", "Cr", "Cr", "Cr", "Cr", "Cr", "Cr", "Cr", "Cr", "Cr", "Cr", "B", "B", "B", "B", "B", "B", "B", "B", "B", "B", "B", "B", "B", "B", "B", "B", "B", "B", "B", "B", "B", "B", "B", "B", "Cr", "Cr", "Cr", "Cr", "Cr", "Cr", "Cr", "Cr", "Cr", "Cr", "Cr", "Cr"], "cartesian_positions_angstrom": [[-7.087, -1.742, -13.813], [-6.122, 0.986, -13.819], [-8.058, -4.44, -13.799], [-2.27, -6.267, -13.815], [-5.152, -5.348, -13.814], [-3.246, -8.98, -13.795], [-4.204, -2.653, -13.817], [-5.166, 3.723, -13.827], [-1.316, -3.553, -13.818], [-0.355, -0.804, -13.806], [-6.133, -8.072, -13.827], [-3.253, 0.07, -13.814], [-6.121, -3.55, -13.207], [-8.034, 0.078, -13.204], [-5.153, -0.83, -13.191], [-9.021, -2.639, -13.179], [-7.093, -6.254, -13.211], [-7.088, 2.809, -13.21], [-9.971, -5.336, -13.171], [-4.202, -7.17, -13.205], [-4.222, 1.885, -13.202], [-2.284, -1.73, -13.205], [-3.225, -4.46, -13.212], [-1.336, 0.994, -13.197], [-6.608, -4.904, -12.228], [-5.639, -2.196, -12.238], [-8.516, -1.279, -12.233], [-7.55, 1.439, -12.226], [-7.578, -7.623, -12.263], [-9.498, -3.981, -12.165], [-6.61, 4.178, -12.228], [-4.69, 0.528, -12.192], [-3.708, -5.816, -12.232], [-4.701, -8.521, -12.236], [-2.748, -3.099, -12.239], [-1.818, -0.37, -12.214], [-6.586, -0.394, -11.572], [-7.568, -3.07, -11.551], [-2.771, -7.589, -11.532], [-0.843, -2.179, -11.585], [-5.666, 2.372, -11.588], [-5.63, -6.724, -11.576], [-3.724, -1.315, -11.547], [-3.744, -10.291, -11.492], [-8.52, -5.825, -11.557], [-4.629, -4.025, -11.532], [-1.78, -4.925, -11.534], [-2.784, 1.44, -11.582], [-6.329, -4.838, -10.118], [-5.684, -2.323, -10.092], [-8.378, -1.186, -10.073], [-7.503, -7.613, -10.178], [-7.744, 1.43, -10.088], [-6.815, 4.248, -10.072], [-9.805, -3.714, -9.867], [-4.905, -8.566, -10.06], [-3.962, -0.244, -9.462], [-3.732, -5.831, -10.036], [-2.613, -3.181, -10.066], [-1.638, -0.369, -10.046], [-5.481, 1.508, -9.398], [-8.312, -5.435, -9.161], [-3.86, -1.321, -7.426], [-9.79, -2.759, -7.637], [-7.646, -6.986, -7.542], [-7.661, 3.966, -7.775], [-3.786, -6.568, -7.702], [-5.838, -2.545, -7.698], [-7.894, -1.419, -7.72], [-2.012, -2.713, -7.749], [-5.543, -8.092, -7.748], [-5.762, 2.634, -7.404], [-5.798, -4.035, -5.826], [-5.805, 1.227, -5.626], [-1.94, -4.042, -5.793], [-5.663, -9.482, -5.815], [-9.643, -4.145, -5.761], [-3.778, 0.101, -5.649], [-7.66, -5.442, -5.75], [0.009, -0.076, -5.829], [-3.861, -5.349, -5.735], [-7.784, -0.031, -5.802], [-3.846, -1.36, -3.846], [-7.693, -6.8, -3.846], [-7.693, 4.08, -3.846], [-3.846, -6.8, -3.846], [-7.693, -1.36, -3.846], [-5.77, -8.159, -3.846], [-5.77, -2.72, -3.846], [-9.616, -2.72, -3.846], [-1.923, -2.72, -3.846], [-5.77, 2.72, -3.846], [-5.77, -9.519, -1.923], [-5.77, -4.08, -1.923], [-9.616, -4.08, -1.923], [-1.923, -4.08, -1.923], [-5.77, 1.36, -1.923], [-3.846, -5.44, -1.923], [-3.846, 0.0, -1.923], [-7.693, 0.0, -1.923], [0.0, 0.0, -1.923], [-7.693, -5.44, -1.923], [-3.846, -6.8, 0.0], [-3.846, -1.36, 0.0], [-7.693, -1.36, 0.0], [-7.693, 4.08, 0.0], [-7.693, -6.8, 0.0], [-1.923, -2.72, 0.0], [-5.77, -8.159, 0.0], [-5.77, 2.72, 0.0], [-9.616, -2.72, 0.0], [-5.77, -2.72, 0.0], [-1.923, -4.08, 1.923], [-5.77, -9.519, 1.923], [-5.77, 1.36, 1.923], [-9.616, -4.08, 1.923], [-5.77, -4.08, 1.923], [0.0, 0.0, 1.923], [-3.846, -5.44, 1.923], [-7.693, -5.44, 1.923], [-7.693, 0.0, 1.923], [-3.846, 0.0, 1.923], [-7.693, 4.08, 3.846], [-3.846, -6.8, 3.846], [-7.693, -6.8, 3.846], [-7.693, -1.36, 3.846], [-3.846, -1.36, 3.846], [-9.616, -2.72, 3.846], [-1.923, -2.72, 3.846], [-5.77, -2.72, 3.846], [-5.77, 2.72, 3.846], [-5.77, -8.159, 3.846], [-9.591, -4.1, 5.786], [-1.927, -4.08, 5.791], [-5.748, -4.1, 5.739], [-5.773, 1.392, 5.765], [-5.796, -9.53, 5.766], [-7.682, 0.012, 5.779], [-0.018, 0.018, 5.802], [-3.864, 0.019, 5.737], [-7.661, -5.433, 5.75], [-3.836, -5.479, 5.778], [-5.759, 2.877, 7.596], [-3.871, -6.996, 7.602], [-3.894, -1.336, 7.638], [-5.738, -2.734, 7.635], [-1.984, -2.682, 7.707], [-7.632, -6.75, 7.685], [-7.643, -1.365, 7.698], [-9.548, -2.759, 7.728], [-5.83, -8.265, 7.741], [-7.745, 4.127, 7.765], [-2.045, -4.254, 9.446], [-7.635, 0.218, 9.435], [-3.827, -5.733, 9.496], [-5.819, 1.662, 9.531], [-5.559, -4.11, 9.508], [-4.08, 0.022, 9.522], [-7.472, -5.465, 9.662], [-9.121, -3.727, 9.855], [-2.232, 1.445, 9.847], [-7.613, 4.783, 10.11], [-9.747, -5.264, 11.5], [-6.228, 3.016, 11.578], [-3.586, -6.792, 11.663], [-4.382, -9.684, 11.692], [-8.304, -2.503, 11.696], [-1.567, -1.568, 11.722], [-4.458, -0.728, 11.716], [-5.462, -3.316, 11.725], [-2.446, -4.125, 11.748], [-3.442, 2.193, 11.753], [-7.426, 0.1, 11.744], [-6.568, -6.108, 11.76], [-3.482, -2.434, 13.154], [-6.395, -1.559, 13.158], [-9.308, -0.648, 13.143], [-10.267, -3.337, 13.194], [-8.257, 2.099, 13.158], [-5.402, 1.156, 13.16], [-5.406, -7.834, 13.177], [-8.35, -6.994, 13.197], [-2.497, 0.285, 13.197], [-7.358, 4.806, 13.257], [-4.481, -5.131, 13.189], [-7.375, -4.249, 13.22], [-9.284, -5.162, 13.783], [-6.381, 2.988, 13.839], [-8.339, -2.454, 13.857], [-3.515, -6.96, 13.851], [-1.568, -1.533, 13.874], [-4.473, -9.685, 13.872], [-4.454, -0.63, 13.854], [-7.344, 0.266, 13.86], [-3.494, 2.09, 13.868], [-2.531, -4.251, 13.871], [-5.437, -3.351, 13.869], [-6.41, -6.058, 13.882], [-8.814, -3.813, 14.823], [-6.853, 1.63, 14.817], [-7.843, -1.091, 14.826], [-3.983, -8.322, 14.831], [-9.762, -6.521, 14.829], [-2.045, -2.895, 14.836], [-3.026, -5.61, 14.83], [-4.945, -1.989, 14.831], [-3.982, 0.73, 14.824], [-1.101, -0.174, 14.85], [-6.874, -7.427, 14.842], [-5.92, -4.704, 14.843], [-10.71, -4.705, 15.443], [-8.787, 0.726, 15.429], [-3.029, -1.084, 15.436], [-5.908, -0.183, 15.433], [-9.755, -1.981, 15.447], [-3.978, -3.794, 15.438], [-4.946, 2.543, 15.438], [-6.876, -2.889, 15.443], [-5.905, -9.231, 15.442], [-7.826, 3.431, 15.456], [-4.953, -6.518, 15.445], [-7.854, -5.625, 15.441], [-8.796, -3.803, 17.077], [-5.912, -4.707, 17.082], [-3.029, -5.618, 17.076], [-9.757, -6.522, 17.075], [-6.871, -7.426, 17.075], [-3.984, -8.336, 17.076], [-6.87, 1.638, 17.076], [-3.988, 0.73, 17.076], [-1.1, -0.177, 17.082], [-7.834, -1.086, 17.073], [-4.951, -1.993, 17.073], [-2.061, -2.892, 17.078], [-7.834, -5.614, 17.684], [-4.948, -6.521, 17.683], [-9.757, -1.989, 17.684], [-4.948, 2.543, 17.681], [-5.91, -9.243, 17.681], [-10.719, -4.709, 17.683], [-5.91, -0.177, 17.679], [-3.027, -1.082, 17.681], [-7.834, 3.449, 17.687], [-6.872, -2.897, 17.684], [-3.99, -3.803, 17.682], [-8.795, 0.731, 17.678], [-7.354, -4.256, 18.704], [-4.468, -5.162, 18.702], [-9.275, -0.629, 18.7], [-8.314, -6.976, 18.703], [-5.43, -7.882, 18.702], [-10.238, -3.349, 18.704], [-5.428, 1.182, 18.7], [-2.546, 0.277, 18.701], [-7.353, 4.81, 18.705], [-6.39, -1.536, 18.701], [-3.507, -2.443, 18.701], [-8.313, 2.088, 18.702], [-6.39, -6.068, 19.287], [-3.507, -6.975, 19.285], [-8.312, -2.443, 19.286], [-3.507, 2.09, 19.284], [-4.467, -9.695, 19.286], [-9.277, -5.164, 19.286], [-4.468, -0.632, 19.285], [-1.585, -1.537, 19.288], [-6.389, 2.997, 19.286], [-5.431, -3.348, 19.288], [-2.545, -4.258, 19.285], [-7.352, 0.276, 19.285], [-7.354, -4.255, 20.946], [-4.468, -5.161, 20.941], [-9.273, -0.629, 20.94], [-8.314, -6.973, 20.94], [-5.431, -7.883, 20.94], [-10.237, -3.349, 20.942], [-5.43, 1.184, 20.941], [-2.544, 0.276, 20.943], [-7.352, 4.809, 20.942], [-6.392, -1.538, 20.94], [-3.506, -2.444, 20.939], [-8.314, 2.089, 20.941], [-6.393, -6.066, 21.525], [-3.504, -6.975, 21.522], [-8.314, -2.444, 21.528], [-3.506, 2.09, 21.522], [-4.467, -9.696, 21.523], [-9.276, -5.162, 21.528], [-4.468, -0.631, 21.523], [-1.582, -1.537, 21.526], [-6.39, 2.998, 21.526], [-5.431, -3.35, 21.526], [-2.543, -4.257, 21.523], [-7.351, 0.276, 21.523], [-5.912, -4.709, 22.548], [-3.023, -5.617, 22.543], [-7.832, -1.084, 22.543], [-6.873, -7.427, 22.54], [-3.987, -8.333, 22.541], [-8.796, -3.802, 22.551], [-3.986, 0.73, 22.542], [-1.103, -0.177, 22.545], [-9.756, -6.522, 22.55], [-4.949, -1.991, 22.544], [-2.063, -2.898, 22.543], [-6.87, 1.636, 22.544], [-4.95, -6.521, 23.145], [-9.755, -1.99, 23.149], [-6.871, -2.895, 23.155], [-5.911, -9.24, 23.148], [-10.721, -4.707, 23.154], [-7.835, -5.615, 23.16], [-3.027, -1.086, 23.148], [-7.831, 3.449, 23.15], [-4.947, 2.546, 23.15], [-3.987, -3.803, 23.147], [-8.792, 0.728, 23.149], [-5.906, -0.179, 23.15]]}}, {"contact_face": "(010)", "contact_strains_percent": [-0.5, -6.3], "area_angstrom2": 62.8, "formula": "B64Cr64Si82", "electron_barrier_eV": 0.65, "hole_barrier_eV": 0.47, "interface_energy_J_per_m2": 1.42, "k_mesh": [6, 2, 1], "largest_force_eV_per_angstrom": 0.058, "relaxation_settled": true, "thickest_mixed_layer_angstrom": 0.0, "contact_atoms": 128, "contact_atoms_over_3.6_angstrom_from_the_semiconductors": 80, "structure_from_the_learned_potential": {"lattice_angstrom": [[0.0, 5.44, 0.0], [-11.539, 0.0, 0.0], [-3.371, 1.344, 40.92]], "species": ["Cr", "Cr", "Cr", "Cr", "Cr", "Cr", "Cr", "Cr", "B", "B", "B", "B", "B", "B", "B", "B", "B", "B", "B", "B", "B", "B", "B", "B", "Cr", "Cr", "Cr", "Cr", "Cr", "Cr", "Cr", "Cr", "Si", "Si", "Si", "Si", "Si", "Si", "Si", "Si", "Si", "Si", "Si", "Si", "Si", "Si", "Si", "Si", "Si", "Si", "Si", "Si", "Si", "Si", "Si", "Si", "Si", "Si", "Si", "Si", "Si", "Si", "Si", "Si", "Si", "Si", "Si", "Si", "Si", "Si", "Si", "Si", "Si", "Si", "Si", "Si", "Si", "Si", "Si", "Si", "Si", "Si", "Si", "Si", "Si", "Si", "Si", "Si", "Si", "Si", "Si", "Si", "Si", "Si", "Si", "Si", "Si", "Si", "Si", "Si", "Si", "Si", "Si", "Si", "Si", "Si", "Si", "Si", "Si", "Si", "Si", "Si", "Si", "Si", "Cr", "Cr", "Cr", "Cr", "Cr", "Cr", "Cr", "Cr", "B", "B", "B", "B", "B", "B", "B", "B", "B", "B", "B", "B", "B", "B", "B", "B", "Cr", "Cr", "Cr", "Cr", "Cr", "Cr", "Cr", "Cr", "Cr", "Cr", "Cr", "Cr", "Cr", "Cr", "Cr", "Cr", "B", "B", "B", "B", "B", "B", "B", "B", "B", "B", "B", "B", "B", "B", "B", "B", "Cr", "Cr", "Cr", "Cr", "Cr", "Cr", "Cr", "Cr", "Cr", "Cr", "Cr", "Cr", "Cr", "Cr", "Cr", "Cr", "B", "B", "B", "B", "B", "B", "B", "B", "B", "B", "B", "B", "B", "B", "B", "B", "Cr", "Cr", "Cr", "Cr", "Cr", "Cr", "Cr", "Cr"], "cartesian_positions_angstrom": [[-4.803, 0.685, -15.688], [-10.573, 0.685, -15.688], [-4.803, 3.405, -15.686], [-10.573, 3.405, -15.686], [-1.918, 0.68, -15.683], [-7.688, 0.69, -15.683], [-7.687, 3.406, -15.681], [-1.918, 3.403, -15.68], [-3.362, 2.042, -15.014], [-9.132, 4.767, -15.016], [-6.245, 4.767, -15.015], [-0.475, 2.043, -15.015], [-3.358, 4.761, -15.008], [-9.128, 2.048, -15.01], [-6.249, 2.048, -15.008], [-0.48, 4.761, -15.008], [-1.919, 2.038, -14.047], [-7.688, 4.773, -14.048], [-4.81, 2.045, -14.044], [-4.798, 4.766, -14.045], [-10.579, 4.766, -14.045], [-10.567, 2.046, -14.046], [-1.919, 4.756, -14.014], [-7.689, 2.054, -14.015], [-3.367, 0.688, -13.329], [-9.137, 0.684, -13.331], [-0.47, 0.688, -13.33], [-6.24, 0.683, -13.329], [-9.137, 3.424, -13.297], [-3.369, 3.389, -13.295], [-6.239, 3.423, -13.296], [-0.467, 3.389, -13.294], [-1.915, 2.075, -11.794], [-7.687, 4.738, -11.793], [-1.916, 4.762, -11.802], [-7.686, 2.052, -11.805], [-10.439, 2.07, -11.788], [-4.931, 2.07, -11.787], [-4.673, 4.744, -11.785], [-10.698, 4.747, -11.787], [-1.917, 1.224, -9.597], [-7.688, 0.149, -9.594], [-9.687, 1.458, -9.576], [-3.921, 5.362, -9.573], [-5.689, 1.458, -9.578], [-11.454, 5.361, -9.575], [-1.918, 2.674, -7.714], [-7.689, 4.139, -7.713], [-9.602, 2.773, -7.666], [-5.777, 2.774, -7.667], [-0.005, 4.04, -7.668], [-3.831, 4.038, -7.668], [-1.922, 1.357, -5.764], [-9.61, 1.36, -5.773], [-5.769, 1.362, -5.774], [-0.004, 0.004, -5.77], [-7.689, 0.01, -5.761], [-3.839, 0.002, -5.77], [0.0, 4.08, -3.846], [-7.693, 4.08, -3.846], [-3.846, 4.08, -3.846], [-9.616, 2.72, -3.846], [-5.77, 2.72, -3.846], [-1.923, 2.72, -3.846], [-9.616, 1.36, -1.923], [-5.77, 1.36, -1.923], [-1.923, 1.36, -1.923], [-7.693, 0.0, -1.923], [-3.846, 0.0, -1.923], [0.0, 0.0, -1.923], [-7.693, 4.08, 0.0], [-3.846, 4.08, 0.0], [0.0, 4.08, 0.0], [-5.77, 2.72, 0.0], [-1.923, 2.72, 0.0], [-9.616, 2.72, 0.0], [-5.77, 1.36, 1.923], [-1.923, 1.36, 1.923], [-9.616, 1.36, 1.923], [-3.846, 0.0, 1.923], [0.0, 0.0, 1.923], [-7.693, 0.0, 1.923], [-3.846, 4.08, 3.846], [0.0, 4.08, 3.846], [-7.693, 4.08, 3.846], [-1.923, 2.72, 3.846], [-9.616, 2.72, 3.846], [-5.77, 2.72, 3.846], [-1.928, 1.358, 5.772], [-9.62, 1.353, 5.765], [-5.769, 1.358, 5.772], [0.002, -0.002, 5.772], [-7.702, -0.0, 5.772], [-3.849, 0.006, 5.763], [-7.709, 4.029, 7.667], [-11.534, 4.027, 7.668], [-5.764, 2.764, 7.668], [-1.941, 2.764, 7.668], [-3.852, 4.129, 7.713], [-9.621, 2.663, 7.72], [-0.088, 5.347, 9.577], [-5.851, 1.437, 9.574], [-7.622, 5.345, 9.58], [-1.857, 1.443, 9.579], [-3.852, 0.132, 9.599], [-9.622, 1.208, 9.6], [-6.861, 4.724, 11.786], [-6.595, 2.057, 11.786], [-0.829, 4.723, 11.787], [-1.094, 2.056, 11.787], [-3.842, 2.04, 11.794], [-3.846, 4.713, 11.794], [-9.616, 4.74, 11.794], [-9.614, 2.067, 11.794], [-8.167, 3.373, 13.299], [-11.068, 3.372, 13.299], [-2.399, 3.407, 13.301], [-5.296, 3.406, 13.302], [-8.169, 0.672, 13.33], [-5.296, 0.666, 13.331], [-2.399, 0.666, 13.332], [-11.066, 0.672, 13.332], [-3.848, 2.037, 14.014], [-9.617, 4.74, 14.013], [-6.738, 4.749, 14.043], [-6.727, 2.028, 14.044], [-0.957, 4.749, 14.044], [-0.969, 2.028, 14.045], [-3.848, 4.757, 14.048], [-9.618, 2.021, 14.047], [-8.179, 4.747, 15.007], [-5.287, 2.033, 15.008], [-2.409, 2.033, 15.008], [-11.057, 4.747, 15.008], [-8.174, 2.028, 15.015], [-5.292, 4.752, 15.016], [-11.062, 2.028, 15.016], [-2.404, 4.752, 15.017], [-9.617, 3.388, 15.678], [-3.848, 3.392, 15.679], [-3.848, 0.676, 15.681], [-9.617, 0.665, 15.681], [-6.732, 3.39, 15.684], [-0.962, 3.39, 15.685], [-6.733, 0.67, 15.686], [-0.962, 0.67, 15.686], [-2.406, 4.75, 17.303], [-2.405, 2.03, 17.302], [-5.289, 4.75, 17.303], [-5.29, 2.03, 17.302], [-8.175, 4.748, 17.302], [-8.175, 2.029, 17.303], [-11.059, 4.749, 17.302], [-11.058, 2.029, 17.303], [-3.848, 3.389, 17.967], [-3.848, 0.67, 17.968], [-6.733, 3.389, 17.968], [-6.733, 0.669, 17.968], [-9.617, 3.389, 17.967], [-9.617, 0.668, 17.968], [-0.963, 3.389, 17.968], [-0.963, 0.669, 17.968], [-2.405, 3.39, 18.982], [-2.405, 0.67, 18.982], [-5.29, 3.39, 18.982], [-5.29, 0.67, 18.982], [-8.175, 3.389, 18.982], [-8.175, 0.669, 18.982], [-11.06, 3.39, 18.982], [-11.06, 0.669, 18.982], [-3.847, 2.03, 19.647], [-3.847, 4.75, 19.647], [-6.732, 2.03, 19.647], [-6.732, 4.75, 19.647], [-9.616, 2.03, 19.647], [-9.616, 4.749, 19.647], [-0.962, 2.03, 19.647], [-0.962, 4.75, 19.647], [-2.404, 3.389, 21.272], [-2.404, 0.669, 21.272], [-5.289, 3.389, 21.272], [-5.289, 0.669, 21.272], [-8.174, 3.389, 21.272], [-8.174, 0.669, 21.272], [-11.059, 3.39, 21.272], [-11.059, 0.67, 21.272], [-3.847, 2.029, 21.936], [-3.848, 4.749, 21.937], [-6.732, 2.029, 21.936], [-6.732, 4.749, 21.937], [-9.617, 2.029, 21.936], [-9.617, 4.749, 21.937], [-0.962, 2.03, 21.936], [-0.962, 4.749, 21.936], [-2.405, 2.03, 22.95], [-2.405, 4.75, 22.95], [-5.29, 2.029, 22.95], [-5.29, 4.749, 22.951], [-8.174, 2.03, 22.95], [-8.174, 4.75, 22.95], [-11.059, 2.03, 22.95], [-11.059, 4.75, 22.951], [-3.847, 0.67, 23.617], [-3.847, 3.389, 23.616], [-6.731, 0.67, 23.617], [-6.73, 3.389, 23.616], [-9.617, 0.67, 23.616], [-9.616, 3.39, 23.617], [-0.961, 0.671, 23.616], [-0.962, 3.39, 23.617]]}, "structure_relaxed_in_r2scan": {"lattice_angstrom": [[0.0, 5.44, 0.0], [-11.539, 0.0, 0.0], [-3.37, 1.343, 40.96]], "species": ["Cr", "Cr", "Cr", "Cr", "Cr", "Cr", "Cr", "Cr", "B", "B", "B", "B", "B", "B", "B", "B", "B", "B", "B", "B", "B", "B", "B", "B", "Cr", "Cr", "Cr", "Cr", "Cr", "Cr", "Cr", "Cr", "Si", "Si", "Si", "Si", "Si", "Si", "Si", "Si", "Si", "Si", "Si", "Si", "Si", "Si", "Si", "Si", "Si", "Si", "Si", "Si", "Si", "Si", "Si", "Si", "Si", "Si", "Si", "Si", "Si", "Si", "Si", "Si", "Si", "Si", "Si", "Si", "Si", "Si", "Si", "Si", "Si", "Si", "Si", "Si", "Si", "Si", "Si", "Si", "Si", "Si", "Si", "Si", "Si", "Si", "Si", "Si", "Si", "Si", "Si", "Si", "Si", "Si", "Si", "Si", "Si", "Si", "Si", "Si", "Si", "Si", "Si", "Si", "Si", "Si", "Si", "Si", "Si", "Si", "Si", "Si", "Si", "Si", "Cr", "Cr", "Cr", "Cr", "Cr", "Cr", "Cr", "Cr", "B", "B", "B", "B", "B", "B", "B", "B", "B", "B", "B", "B", "B", "B", "B", "B", "Cr", "Cr", "Cr", "Cr", "Cr", "Cr", "Cr", "Cr", "Cr", "Cr", "Cr", "Cr", "Cr", "Cr", "Cr", "Cr", "B", "B", "B", "B", "B", "B", "B", "B", "B", "B", "B", "B", "B", "B", "B", "B", "Cr", "Cr", "Cr", "Cr", "Cr", "Cr", "Cr", "Cr", "Cr", "Cr", "Cr", "Cr", "Cr", "Cr", "Cr", "Cr", "B", "B", "B", "B", "B", "B", "B", "B", "B", "B", "B", "B", "B", "B", "B", "B", "Cr", "Cr", "Cr", "Cr", "Cr", "Cr", "Cr", "Cr"], "cartesian_positions_angstrom": [[-4.804, 0.686, -15.71], [-10.574, 0.686, -15.711], [-4.804, 3.406, -15.714], [-10.574, 3.406, -15.714], [-1.919, 0.681, -15.707], [-7.689, 0.69, -15.707], [-7.689, 3.409, -15.706], [-1.919, 3.402, -15.706], [-3.363, 2.04, -15.018], [-9.133, 4.771, -15.018], [-6.245, 4.771, -15.018], [-0.476, 2.04, -15.018], [-3.359, 4.764, -15.007], [-9.128, 2.047, -15.007], [-6.25, 2.047, -15.006], [-0.48, 4.764, -15.006], [-1.919, 2.035, -14.035], [-7.689, 4.776, -14.036], [-4.808, 2.043, -14.037], [-4.8, 4.768, -14.037], [-10.578, 4.768, -14.037], [-10.57, 2.043, -14.037], [-1.919, 4.758, -14.021], [-7.689, 2.052, -14.022], [-3.368, 0.685, -13.321], [-9.138, 0.686, -13.322], [-0.47, 0.685, -13.321], [-6.24, 0.686, -13.321], [-9.141, 3.426, -13.318], [-3.372, 3.385, -13.318], [-6.237, 3.426, -13.318], [-0.467, 3.385, -13.318], [-1.92, 2.096, -11.794], [-7.69, 4.717, -11.795], [-1.918, 4.708, -11.8], [-7.688, 2.103, -11.799], [-10.459, 2.068, -11.79], [-4.918, 2.069, -11.79], [-4.69, 4.742, -11.79], [-10.686, 4.742, -11.79], [-1.921, 1.23, -9.59], [-7.691, 0.136, -9.589], [-9.686, 1.453, -9.575], [-3.917, 5.353, -9.576], [-5.695, 1.452, -9.576], [-11.464, 5.353, -9.576], [-1.922, 2.678, -7.708], [-7.691, 4.126, -7.707], [-9.604, 2.766, -7.66], [-5.778, 2.766, -7.661], [-0.009, 4.038, -7.66], [-3.834, 4.038, -7.66], [-1.922, 1.357, -5.764], [-9.612, 1.36, -5.77], [-5.772, 1.359, -5.77], [-0.003, 0.004, -5.769], [-7.692, 0.007, -5.763], [-3.841, 0.004, -5.769], [0.0, 4.08, -3.846], [-7.693, 4.08, -3.846], [-3.846, 4.08, -3.846], [-9.616, 2.72, -3.846], [-5.77, 2.72, -3.846], [-1.923, 2.72, -3.846], [-9.616, 1.36, -1.923], [-5.77, 1.36, -1.923], [-1.923, 1.36, -1.923], [-7.693, 0.0, -1.923], [-3.846, 0.0, -1.923], [0.0, 0.0, -1.923], [-7.693, 4.08, 0.0], [-3.846, 4.08, 0.0], [0.0, 4.08, 0.0], [-5.77, 2.72, 0.0], [-1.923, 2.72, 0.0], [-9.616, 2.72, 0.0], [-5.77, 1.36, 1.923], [-1.923, 1.36, 1.923], [-9.616, 1.36, 1.923], [-3.846, 0.0, 1.923], [0.0, 0.0, 1.923], [-7.693, 0.0, 1.923], [-3.846, 4.08, 3.846], [0.0, 4.08, 3.846], [-7.693, 4.08, 3.846], [-1.923, 2.72, 3.846], [-9.616, 2.72, 3.846], [-5.77, 2.72, 3.846], [-1.927, 1.355, 5.766], [-9.616, 1.352, 5.761], [-5.767, 1.355, 5.766], [0.003, 0.001, 5.768], [-7.697, 0.0, 5.768], [-3.847, 0.003, 5.763], [-7.704, 4.03, 7.655], [-11.53, 4.03, 7.654], [-5.76, 2.76, 7.656], [-1.934, 2.759, 7.657], [-3.847, 4.116, 7.702], [-9.617, 2.673, 7.703], [-0.071, 5.344, 9.568], [-5.842, 1.441, 9.567], [-7.622, 5.345, 9.568], [-1.852, 1.44, 9.568], [-3.847, 0.124, 9.581], [-9.616, 1.221, 9.58], [-6.844, 4.729, 11.779], [-6.618, 2.052, 11.779], [-0.85, 4.728, 11.779], [-1.075, 2.051, 11.78], [-3.848, 2.085, 11.788], [-3.847, 4.706, 11.785], [-9.618, 4.693, 11.787], [-9.617, 2.075, 11.785], [-8.165, 3.369, 13.305], [-11.069, 3.368, 13.305], [-2.395, 3.409, 13.306], [-5.299, 3.41, 13.306], [-8.168, 0.669, 13.31], [-5.296, 0.67, 13.31], [-2.399, 0.67, 13.311], [-11.066, 0.668, 13.309], [-3.847, 2.036, 14.01], [-9.617, 4.742, 14.009], [-6.736, 4.752, 14.025], [-6.728, 2.027, 14.025], [-0.959, 4.752, 14.025], [-0.966, 2.026, 14.025], [-3.847, 4.759, 14.024], [-9.617, 2.019, 14.023], [-8.178, 4.747, 14.994], [-5.287, 2.03, 14.994], [-2.408, 2.031, 14.994], [-11.056, 4.747, 14.994], [-8.173, 2.023, 15.005], [-5.291, 4.755, 15.005], [-11.061, 2.023, 15.005], [-2.404, 4.754, 15.006], [-9.617, 3.385, 15.693], [-3.848, 3.392, 15.693], [-3.847, 0.674, 15.695], [-9.617, 0.664, 15.694], [-6.732, 3.389, 15.701], [-0.962, 3.389, 15.701], [-6.732, 0.669, 15.697], [-0.962, 0.669, 15.697], [-2.405, 4.749, 17.306], [-2.403, 2.029, 17.301], [-5.289, 4.749, 17.306], [-5.291, 2.029, 17.301], [-8.173, 4.748, 17.301], [-8.175, 2.028, 17.305], [-11.061, 4.748, 17.301], [-11.059, 2.028, 17.305], [-3.847, 3.389, 17.984], [-3.847, 0.67, 17.985], [-6.732, 3.388, 17.986], [-6.732, 0.669, 17.985], [-9.617, 3.388, 17.984], [-9.617, 0.668, 17.984], [-0.962, 3.389, 17.986], [-0.962, 0.669, 17.985], [-2.405, 3.388, 18.991], [-2.405, 0.669, 18.99], [-5.289, 3.388, 18.991], [-5.289, 0.669, 18.99], [-8.175, 3.388, 18.991], [-8.174, 0.668, 18.99], [-11.059, 3.389, 18.991], [-11.059, 0.668, 18.99], [-3.847, 2.029, 19.654], [-3.847, 4.749, 19.652], [-6.732, 2.029, 19.654], [-6.732, 4.748, 19.653], [-9.617, 2.028, 19.653], [-9.617, 4.748, 19.653], [-0.962, 2.029, 19.654], [-0.962, 4.748, 19.653], [-2.405, 3.388, 21.29], [-2.404, 0.668, 21.289], [-5.289, 3.388, 21.291], [-5.289, 0.668, 21.289], [-8.174, 3.389, 21.29], [-8.175, 0.668, 21.289], [-11.059, 3.389, 21.291], [-11.059, 0.669, 21.29], [-3.847, 2.028, 21.953], [-3.847, 4.749, 21.953], [-6.732, 2.028, 21.953], [-6.732, 4.749, 21.953], [-9.617, 2.029, 21.953], [-9.617, 4.748, 21.953], [-0.962, 2.029, 21.953], [-0.962, 4.748, 21.953], [-2.405, 2.028, 22.959], [-2.404, 4.748, 22.958], [-5.289, 2.027, 22.959], [-5.29, 4.748, 22.959], [-8.174, 2.028, 22.959], [-8.174, 4.748, 22.958], [-11.059, 2.03, 22.959], [-11.059, 4.749, 22.959], [-3.846, 0.668, 23.644], [-3.848, 3.388, 23.639], [-6.733, 0.668, 23.643], [-6.731, 3.388, 23.639], [-9.617, 0.669, 23.639], [-9.615, 3.389, 23.643], [-0.962, 0.669, 23.639], [-0.964, 3.389, 23.643]]}}, {"contact_face": "(021)", "contact_strains_percent": [3.5, -4.5], "area_angstrom2": 83.7, "formula": "B63Cr72Si105", "electron_barrier_eV": 0.58, "hole_barrier_eV": 0.54, "interface_energy_J_per_m2": 1.76, "k_mesh": [4, 2, 1], "largest_force_eV_per_angstrom": 0.069, "relaxation_settled": true, "thickest_mixed_layer_angstrom": 0.0, "contact_atoms": 135, "contact_atoms_over_3.6_angstrom_from_the_semiconductors": 84, "structure_from_the_learned_potential": {"lattice_angstrom": [[3.846, 5.44, 0.0], [-11.539, 5.44, 0.0], [-2.356, 3.201, 38.483]], "species": ["Cr", "Cr", "Cr", "Cr", "Cr", "Cr", "Cr", "Cr", "Cr", "Cr", "Cr", "Cr", "B", "B", "B", "B", "B", "B", "B", "B", "B", "B", "B", "B", "Cr", "Cr", "Cr", "Cr", "Cr", "Cr", "Cr", "Cr", "Cr", "Cr", "Cr", "Cr", "B", "Si", "Si", "Si", "Si", "Si", "Si", "Si", "Si", "Si", "Si", "Si", "Si", "Si", "Si", "Si", "Si", "Si", "Si", "Si", "Si", "Si", "Si", "Si", "Si", "Si", "Si", "Si", "Si", "Si", "Si", "Si", "Si", "Si", "Si", "Si", "Si", "Si", "Si", "Si", "Si", "Si", "Si", "Si", "Si", "Si", "Si", "Si", "Si", "Si", "Si", "Si", "Si", "Si", "Si", "Si", "Si", "Si", "Si", "Si", "Si", "Si", "Si", "Si", "Si", "Si", "Si", "Si", "Si", "Si", "Si", "Si", "Si", "Si", "Si", "Si", "Si", "Si", "Si", "Si", "Si", "Si", "Si", "Si", "Si", "Si", "Si", "Si", "Si", "Si", "Si", "Si", "Si", "Si", "Si", "Si", "Si", "Si", "Si", "Si", "Si", "Si", "Si", "Si", "Si", "Si", "B", "B", "Cr", "Cr", "Cr", "Cr", "Cr", "Cr", "Cr", "Cr", "Cr", "Cr", "Cr", "Cr", "B", "B", "B", "B", "B", "B", "B", "B", "B", "B", "B", "B", "Cr", "Cr", "Cr", "Cr", "Cr", "Cr", "Cr", "Cr", "Cr", "Cr", "Cr", "Cr", "B", "B", "B", "B", "B", "B", "B", "B", "B", "B", "B", "B", "Cr", "Cr", "Cr", "Cr", "Cr", "Cr", "Cr", "Cr", "Cr", "Cr", "Cr", "Cr", "B", "B", "B", "B", "B", "B", "B", "B", "B", "B", "B", "B", "Cr", "Cr", "Cr", "Cr", "Cr", "Cr", "Cr", "Cr", "Cr", "Cr", "Cr", "Cr", "B", "B", "B", "B", "B", "B", "B", "B", "B", "B", "B", "B"], "cartesian_positions_angstrom": [[-8.145, 6.101, -15.852], [-8.781, 8.819, -15.849], [2.133, 6.124, -15.845], [-2.368, 3.398, -15.841], [-2.99, 6.113, -15.843], [-3.648, 8.822, -15.838], [-0.309, 6.861, -15.615], [-5.448, 6.842, -15.611], [0.33, 4.137, -15.605], [0.953, 1.408, -15.606], [-4.806, 4.134, -15.604], [-6.097, 9.555, -15.601], [-6.542, 5.085, -14.87], [-7.795, 10.522, -14.861], [-7.177, 7.796, -14.859], [-1.385, 5.088, -14.849], [-2.019, 7.823, -14.845], [-0.749, 2.409, -14.84], [2.107, 4.656, -14.274], [-8.822, 7.346, -14.252], [-8.171, 4.657, -14.25], [-2.371, 1.979, -14.24], [-3.025, 4.661, -14.24], [-3.648, 7.367, -14.233], [-4.755, 5.635, -13.6], [0.44, 5.704, -13.595], [-5.342, 8.37, -13.552], [1.049, 2.962, -13.519], [-9.888, 5.628, -13.492], [-4.083, 2.933, -13.449], [-0.713, 0.932, -13.393], [-7.137, 6.36, -13.382], [-1.956, 6.366, -13.364], [-6.477, 3.669, -13.345], [-7.813, 9.032, -13.33], [-1.33, 3.688, -13.294], [2.042, 4.689, -12.521], [-3.832, 7.297, -12.083], [-3.157, 4.674, -11.976], [-9.007, 7.28, -11.961], [-8.176, 4.675, -11.955], [-2.364, 1.977, -11.95], [0.189, 4.369, -11.614], [-7.543, 10.5, -11.608], [-6.518, 7.828, -11.587], [-1.586, 7.933, -11.519], [-3.799, 5.465, -9.772], [-5.883, 6.686, -9.639], [-7.801, 5.276, -9.628], [-2.002, 1.432, -9.629], [-9.483, 6.9, -9.609], [0.051, 5.385, -9.511], [-1.849, 6.784, -9.515], [0.038, 0.262, -9.453], [-3.861, 4.155, -7.755], [-5.806, 8.084, -7.713], [-1.97, 2.775, -7.708], [-7.635, 9.579, -7.685], [-9.542, 8.233, -7.691], [-7.724, 3.976, -7.698], [-5.737, 2.736, -7.647], [0.011, 4.037, -7.637], [-5.793, 6.778, -5.762], [-1.913, 6.798, -5.75], [-9.585, 6.818, -5.787], [-1.928, 1.374, -5.79], [-7.706, 5.401, -5.793], [-3.85, 5.455, -5.782], [-11.519, 5.472, -5.756], [0.007, 5.441, -5.753], [-7.693, 4.08, -3.846], [-3.846, 4.08, -3.846], [-7.693, 9.519, -3.846], [0.0, 4.08, -3.846], [-5.77, 8.159, -3.846], [-5.77, 2.72, -3.846], [-9.616, 8.159, -3.846], [-1.923, 2.72, -3.846], [-5.77, 6.8, -1.923], [-1.923, 6.8, -1.923], [-9.616, 6.8, -1.923], [-1.923, 1.36, -1.923], [-7.693, 5.44, -1.923], [-3.846, 5.44, -1.923], [-11.539, 5.44, -1.923], [0.0, 5.44, -1.923], [-7.693, 4.08, 0.0], [-3.846, 4.08, 0.0], [-7.693, 9.519, 0.0], [0.0, 4.08, 0.0], [-5.77, 8.159, 0.0], [-5.77, 2.72, 0.0], [-9.616, 8.159, 0.0], [-1.923, 2.72, 0.0], [-5.77, 6.8, 1.923], [-1.923, 6.8, 1.923], [-9.616, 6.8, 1.923], [-1.923, 1.36, 1.923], [-7.693, 5.44, 1.923], [-3.846, 5.44, 1.923], [-11.539, 5.44, 1.923], [0.0, 5.44, 1.923], [-7.693, 4.08, 3.846], [-3.846, 4.08, 3.846], [-7.693, 9.519, 3.846], [0.0, 4.08, 3.846], [-5.77, 8.159, 3.846], [-5.77, 2.72, 3.846], [-9.616, 8.159, 3.846], [-1.923, 2.72, 3.846], [-5.762, 6.786, 5.773], [-1.902, 6.829, 5.796], [-9.621, 6.796, 5.754], [-1.96, 1.338, 5.761], [-7.695, 5.444, 5.747], [-3.818, 5.456, 5.768], [-11.552, 5.449, 5.772], [-0.028, 5.404, 5.8], [-7.701, 4.068, 7.64], [1.921, 2.736, 7.653], [-7.677, 9.501, 7.677], [-0.066, 3.98, 7.71], [-5.726, 2.803, 7.71], [-5.783, 8.164, 7.687], [-1.983, 2.645, 7.715], [-3.816, 4.148, 7.727], [-1.955, 1.057, 9.477], [-7.703, 5.44, 9.516], [-3.826, 5.698, 9.532], [-9.628, 6.804, 9.528], [-1.803, 6.926, 9.638], [-0.128, 5.285, 9.644], [-7.595, 10.776, 9.643], [-5.862, 6.9, 9.668], [-7.657, 4.297, 11.542], [-9.72, 7.808, 11.636], [-1.971, 1.678, 11.646], [-3.916, 5.054, 11.712], [-7.144, 10.167, 11.95], [-6.354, 7.535, 11.965], [-1.374, 7.414, 11.976], [-0.579, 4.839, 11.993], [-5.811, 4.766, 12.543], [-0.036, 2.038, 12.547], [-8.189, 8.465, 13.311], [-2.406, 5.744, 13.375], [-3.034, 8.475, 13.376], [-1.728, 3.104, 13.388], [-7.526, 5.794, 13.384], [2.736, 5.766, 13.41], [-5.389, 9.237, 13.445], [0.376, 6.512, 13.52], [0.969, 3.752, 13.542], [-4.804, 6.467, 13.582], [-4.197, 3.718, 13.592], [-9.956, 6.45, 13.607], [-6.484, 7.507, 14.252], [-7.133, 10.165, 14.254], [-1.368, 7.447, 14.274], [-0.701, 4.79, 14.285], [-5.868, 4.756, 14.293], [-0.09, 2.051, 14.298], [2.776, 4.295, 14.862], [-8.126, 7.064, 14.864], [-3.0, 7.026, 14.872], [-7.502, 4.317, 14.873], [-2.354, 4.341, 14.888], [-1.723, 1.612, 14.888], [-4.714, 8.009, 15.621], [1.693, 2.568, 15.624], [1.067, 5.289, 15.63], [-9.201, 5.289, 15.626], [-3.426, 2.573, 15.634], [-4.08, 5.286, 15.632], [-0.108, 0.577, 15.862], [-5.88, 3.3, 15.863], [-6.523, 6.035, 15.861], [-7.146, 8.748, 15.862], [-0.742, 3.318, 15.876], [-1.38, 6.031, 15.88], [-7.567, 4.291, 16.636], [-8.209, 7.012, 16.632], [2.693, 4.287, 16.633], [-1.791, 1.572, 16.645], [-2.438, 4.293, 16.645], [-3.083, 7.011, 16.638], [-5.371, 9.272, 17.192], [-9.858, 6.551, 17.195], [1.042, 3.834, 17.197], [0.402, 6.552, 17.198], [-4.089, 3.833, 17.201], [-4.732, 6.556, 17.195], [-5.778, 4.819, 17.978], [-6.419, 7.538, 17.977], [-7.059, 10.255, 17.977], [-0.006, 2.097, 17.98], [-0.647, 4.818, 17.984], [-1.289, 7.538, 17.98], [-8.875, 8.271, 18.188], [2.021, 5.55, 18.193], [-2.466, 2.833, 18.196], [-3.107, 5.554, 18.193], [-3.749, 8.274, 18.19], [-8.235, 5.552, 18.189], [-5.434, 9.258, 18.967], [-9.921, 6.535, 18.969], [0.977, 3.814, 18.971], [0.336, 6.537, 18.972], [-4.153, 3.819, 18.972], [-4.793, 6.539, 18.969], [-7.082, 8.801, 19.532], [-0.031, 0.639, 19.533], [-0.674, 3.359, 19.536], [-1.314, 6.082, 19.536], [-5.802, 3.364, 19.534], [-6.44, 6.083, 19.533], [-7.486, 4.35, 20.312], [-8.126, 7.066, 20.308], [2.77, 4.344, 20.309], [-1.718, 1.624, 20.312], [-2.357, 4.348, 20.314], [-3.0, 7.07, 20.314], [0.949, 2.357, 20.527], [0.309, 5.078, 20.523], [-4.177, 2.362, 20.526], [-4.816, 5.085, 20.526], [-5.455, 7.803, 20.524], [-9.944, 5.08, 20.524], [-7.145, 8.783, 21.305], [-0.097, 0.621, 21.306], [-0.74, 3.341, 21.311], [-1.378, 6.065, 21.308], [-5.863, 3.35, 21.307], [-6.504, 6.071, 21.306], [-8.802, 8.32, 21.857], [2.095, 5.601, 21.862], [-2.39, 2.883, 21.863], [-3.027, 5.615, 21.87], [-3.663, 8.332, 21.867], [-8.154, 5.611, 21.868]]}, "structure_relaxed_in_r2scan": {"lattice_angstrom": [[3.846, 5.44, 0.0], [-11.539, 5.44, 0.0], [-2.378, 3.178, 38.5]], "species": ["Cr", "Cr", "Cr", "Cr", "Cr", "Cr", "Cr", "Cr", "Cr", "Cr", "Cr", "Cr", "B", "B", "B", "B", "B", "B", "B", "B", "B", "B", "B", "B", "Cr", "Cr", "Cr", "Cr", "Cr", "Cr", "Cr", "Cr", "Cr", "Cr", "Cr", "Cr", "B", "Si", "Si", "Si", "Si", "Si", "Si", "Si", "Si", "Si", "Si", "Si", "Si", "Si", "Si", "Si", "Si", "Si", "Si", "Si", "Si", "Si", "Si", "Si", "Si", "Si", "Si", "Si", "Si", "Si", "Si", "Si", "Si", "Si", "Si", "Si", "Si", "Si", "Si", "Si", "Si", "Si", "Si", "Si", "Si", "Si", "Si", "Si", "Si", "Si", "Si", "Si", "Si", "Si", "Si", "Si", "Si", "Si", "Si", "Si", "Si", "Si", "Si", "Si", "Si", "Si", "Si", "Si", "Si", "Si", "Si", "Si", "Si", "Si", "Si", "Si", "Si", "Si", "Si", "Si", "Si", "Si", "Si", "Si", "Si", "Si", "Si", "Si", "Si", "Si", "Si", "Si", "Si", "Si", "Si", "Si", "Si", "Si", "Si", "Si", "Si", "Si", "Si", "Si", "Si", "Si", "B", "B", "Cr", "Cr", "Cr", "Cr", "Cr", "Cr", "Cr", "Cr", "Cr", "Cr", "Cr", "Cr", "B", "B", "B", "B", "B", "B", "B", "B", "B", "B", "B", "B", "Cr", "Cr", "Cr", "Cr", "Cr", "Cr", "Cr", "Cr", "Cr", "Cr", "Cr", "Cr", "B", "B", "B", "B", "B", "B", "B", "B", "B", "B", "B", "B", "Cr", "Cr", "Cr", "Cr", "Cr", "Cr", "Cr", "Cr", "Cr", "Cr", "Cr", "Cr", "B", "B", "B", "B", "B", "B", "B", "B", "B", "B", "B", "B", "Cr", "Cr", "Cr", "Cr", "Cr", "Cr", "Cr", "Cr", "Cr", "Cr", "Cr", "Cr", "B", "B", "B", "B", "B", "B", "B", "B", "B", "B", "B", "B"], "cartesian_positions_angstrom": [[-8.162, 6.115, -15.857], [-8.784, 8.832, -15.855], [2.123, 6.13, -15.846], [-2.374, 3.405, -15.848], [-3.0, 6.126, -15.85], [-3.655, 8.833, -15.837], [-0.316, 6.87, -15.613], [-5.455, 6.848, -15.609], [0.319, 4.138, -15.608], [0.959, 1.424, -15.61], [-4.807, 4.15, -15.606], [-6.103, 9.568, -15.593], [-6.541, 5.106, -14.871], [-7.804, 10.533, -14.87], [-7.184, 7.802, -14.87], [-1.392, 5.084, -14.86], [-2.024, 7.83, -14.855], [-0.751, 2.413, -14.835], [2.096, 4.674, -14.273], [-8.833, 7.362, -14.258], [-8.176, 4.678, -14.258], [-2.385, 1.982, -14.247], [-3.04, 4.671, -14.25], [-3.652, 7.374, -14.25], [-4.741, 5.658, -13.578], [0.43, 5.701, -13.573], [-5.339, 8.393, -13.568], [1.058, 2.974, -13.516], [-9.891, 5.635, -13.465], [-4.079, 2.951, -13.428], [-0.724, 0.925, -13.394], [-7.169, 6.376, -13.372], [-1.97, 6.373, -13.389], [-6.484, 3.674, -13.373], [-7.811, 9.056, -13.359], [-1.38, 3.684, -13.287], [2.037, 4.695, -12.497], [-3.82, 7.351, -12.083], [-3.18, 4.699, -11.962], [-9.045, 7.316, -11.955], [-8.166, 4.66, -11.96], [-2.364, 1.947, -11.951], [0.159, 4.335, -11.629], [-7.508, 10.464, -11.596], [-6.495, 7.834, -11.616], [-1.559, 7.891, -11.538], [-3.804, 5.472, -9.744], [-5.89, 6.692, -9.631], [-7.796, 5.273, -9.636], [-2.013, 1.404, -9.62], [-9.492, 6.887, -9.602], [0.047, 5.343, -9.512], [-1.837, 6.777, -9.519], [0.031, 0.239, -9.432], [-3.851, 4.149, -7.738], [-5.803, 8.079, -7.703], [-1.974, 2.752, -7.702], [-7.638, 9.568, -7.661], [-9.546, 8.222, -7.685], [-7.721, 3.972, -7.702], [-5.729, 2.734, -7.652], [0.003, 4.017, -7.626], [-5.793, 6.775, -5.758], [-1.912, 6.8, -5.754], [-9.58, 6.813, -5.784], [-1.931, 1.366, -5.787], [-7.704, 5.394, -5.796], [-3.849, 5.454, -5.778], [-11.519, 5.473, -5.751], [0.002, 5.432, -5.755], [-7.693, 4.08, -3.846], [-3.846, 4.08, -3.846], [-7.693, 9.519, -3.846], [0.0, 4.08, -3.846], [-5.77, 8.159, -3.846], [-5.77, 2.72, -3.846], [-9.616, 8.159, -3.846], [-1.923, 2.72, -3.846], [-5.77, 6.8, -1.923], [-1.923, 6.8, -1.923], [-9.616, 6.8, -1.923], [-1.923, 1.36, -1.923], [-7.693, 5.44, -1.923], [-3.846, 5.44, -1.923], [-11.539, 5.44, -1.923], [0.0, 5.44, -1.923], [-7.693, 4.08, 0.0], [-3.846, 4.08, 0.0], [-7.693, 9.519, 0.0], [0.0, 4.08, 0.0], [-5.77, 8.159, 0.0], [-5.77, 2.72, 0.0], [-9.616, 8.159, 0.0], [-1.923, 2.72, 0.0], [-5.77, 6.8, 1.923], [-1.923, 6.8, 1.923], [-9.616, 6.8, 1.923], [-1.923, 1.36, 1.923], [-7.693, 5.44, 1.923], [-3.846, 5.44, 1.923], [-11.539, 5.44, 1.923], [0.0, 5.44, 1.923], [-7.693, 4.08, 3.846], [-3.846, 4.08, 3.846], [-7.693, 9.519, 3.846], [0.0, 4.08, 3.846], [-5.77, 8.159, 3.846], [-5.77, 2.72, 3.846], [-9.616, 8.159, 3.846], [-1.923, 2.72, 3.846], [-5.76, 6.785, 5.773], [-1.9, 6.832, 5.795], [-9.612, 6.803, 5.757], [-1.955, 1.339, 5.757], [-7.694, 5.439, 5.751], [-3.816, 5.457, 5.765], [-11.545, 5.455, 5.772], [-0.026, 5.408, 5.795], [-7.708, 4.06, 7.643], [1.939, 2.751, 7.648], [-7.663, 9.52, 7.678], [-0.05, 3.991, 7.701], [-5.727, 2.801, 7.707], [-5.788, 8.155, 7.685], [-1.969, 2.658, 7.692], [-3.813, 4.144, 7.71], [-1.948, 1.091, 9.46], [-7.706, 5.432, 9.52], [-3.818, 5.68, 9.518], [-9.616, 6.839, 9.537], [-1.797, 6.93, 9.643], [-0.11, 5.291, 9.638], [-7.586, 10.808, 9.634], [-5.857, 6.879, 9.657], [-7.702, 4.3, 11.56], [-9.68, 7.856, 11.648], [-2.006, 1.719, 11.638], [-3.884, 5.046, 11.709], [-7.145, 10.209, 11.946], [-6.328, 7.495, 11.961], [-1.358, 7.507, 11.961], [-0.564, 4.765, 11.974], [-5.802, 4.785, 12.519], [-0.019, 2.042, 12.518], [-8.13, 8.479, 13.307], [-2.359, 5.762, 13.356], [-3.006, 8.497, 13.388], [-1.706, 3.088, 13.41], [-7.503, 5.786, 13.398], [2.762, 5.787, 13.403], [-5.393, 9.235, 13.402], [0.374, 6.508, 13.473], [0.966, 3.745, 13.536], [-4.808, 6.459, 13.557], [-4.184, 3.732, 13.582], [-9.943, 6.455, 13.577], [-6.464, 7.508, 14.261], [-7.114, 10.169, 14.256], [-1.348, 7.455, 14.268], [-0.687, 4.787, 14.277], [-5.857, 4.758, 14.289], [-0.072, 2.039, 14.293], [2.78, 4.3, 14.851], [-8.12, 7.073, 14.864], [-2.991, 7.029, 14.859], [-7.494, 4.32, 14.876], [-2.35, 4.35, 14.88], [-1.716, 1.611, 14.887], [-4.712, 8.008, 15.617], [1.706, 2.576, 15.624], [1.061, 5.287, 15.621], [-9.194, 5.291, 15.617], [-3.427, 2.569, 15.624], [-4.068, 5.294, 15.628], [-0.101, 0.58, 15.863], [-5.87, 3.303, 15.867], [-6.517, 6.03, 15.867], [-7.142, 8.747, 15.871], [-0.74, 3.312, 15.878], [-1.369, 6.032, 15.876], [-7.571, 4.286, 16.633], [-8.208, 7.007, 16.629], [2.693, 4.29, 16.628], [-1.797, 1.566, 16.64], [-2.437, 4.289, 16.64], [-3.078, 7.012, 16.633], [-5.375, 9.274, 17.194], [-9.858, 6.55, 17.19], [1.042, 3.838, 17.197], [0.397, 6.553, 17.2], [-4.09, 3.834, 17.197], [-4.73, 6.56, 17.194], [-5.788, 4.815, 17.985], [-6.429, 7.534, 17.986], [-7.072, 10.252, 17.993], [-0.017, 2.093, 17.986], [-0.658, 4.814, 17.991], [-1.302, 7.534, 17.996], [-8.879, 8.266, 18.184], [2.023, 5.548, 18.18], [-2.464, 2.828, 18.182], [-3.11, 5.55, 18.189], [-3.749, 8.27, 18.185], [-8.232, 5.548, 18.179], [-5.44, 9.253, 18.967], [-9.928, 6.528, 18.964], [0.97, 3.811, 18.969], [0.33, 6.532, 18.971], [-4.16, 3.812, 18.968], [-4.8, 6.534, 18.968], [-7.089, 8.797, 19.544], [-0.039, 0.639, 19.55], [-0.683, 3.352, 19.546], [-1.324, 6.076, 19.547], [-5.81, 3.361, 19.549], [-6.449, 6.077, 19.545], [-7.507, 4.343, 20.334], [-8.14, 7.061, 20.32], [2.76, 4.341, 20.321], [-1.738, 1.618, 20.335], [-2.375, 4.34, 20.331], [-3.01, 7.063, 20.328], [0.949, 2.354, 20.518], [0.301, 5.072, 20.528], [-4.182, 2.355, 20.53], [-4.824, 5.078, 20.524], [-5.462, 7.797, 20.523], [-9.949, 5.075, 20.527], [-7.162, 8.771, 21.313], [-0.111, 0.615, 21.324], [-0.752, 3.328, 21.317], [-1.397, 6.05, 21.316], [-5.881, 3.339, 21.322], [-6.52, 6.059, 21.316], [-8.823, 8.314, 21.87], [2.077, 5.595, 21.872], [-2.406, 2.876, 21.877], [-3.049, 5.602, 21.886], [-3.687, 8.323, 21.879], [-8.173, 5.604, 21.882]]}}], "notes_on_the_results": {"notes": ["the search could add or remove atoms at the chemical potentials given, as if from a reservoir, and the interface energy includes what that gained; had the two crystals been their only source, with pure elements left over, the same cells would give 1.77 J/m², or less if those elements reacted in turn"]}, "run_times": ["structure search with the learned potential PET-MAD, 9 runs (125 to 318 atoms): 768 to 1,583 s each on 16 vCPUs (AMD EPYC, Intel Xeon).", "r²SCAN relaxation in our DFT code (318 atoms): 649 s on 60 vCPUs (Intel Xeon).", "r²SCAN single point in our DFT code (318 atoms): 2,524 s on 60 vCPUs (Intel Xeon).", "r²SCAN relaxation in our DFT code, 2 runs (210 to 240 atoms): 348 to 374 s each on 16 vCPUs (AMD EPYC).", "r²SCAN single point in our DFT code, 2 runs (210 to 240 atoms): 180 to 342 s each on 16 vCPUs (AMD EPYC, Intel Xeon)."]}